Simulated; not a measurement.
{"formula": "Y4InGa", "space_group": "P2_1/m", "property": "orbital make-up of the electronic states", "method": {"name": "r²SCAN, with Löwdin's projections of the states", "program": "our DFT code", "known_error": "In our tests on 61 crystals, our DFT code and VASP agreed within 0.05 eV on a centre and 1 point on a share nine times in ten, but another choice of orbitals often changes a share by 10 to 60% of itself, and typically moves a centre by 0.1 eV, or by 0.3 for an early metal's d and 0.7 for a metal's p."}, "notes": ["Our DFT code projects the states on free atoms' orbitals, made orthogonal by Löwdin's method, and our own script averages over energy, so counts and shares are approximate.", "A shell's centre is the mean energy of the middle 80% of its filled states, over all its element's atoms, and its marks are the means around their 10% and 90% points. Its count includes its share of the bonds, so a formally empty shell has one too.", "Energies are from the Fermi level, and states are counted down to −17 eV. A shell may have gaps between its marks, so its centre is a mean and needn't be a level. Weight in a distant band can pull a mark far out, and the centre too.", "Densities of states are of both spins, and are converged to about 5%, except beside narrow peaks and in dips. Those at the Fermi level are averaged over about 0.1 eV, so beside a steep edge they take in its tail.", "The rest of the states lies in shells that aren't named, such as most elements' outer s, or in no orbital, as between the atoms. Most metals' empty p shells aren't projected on, so their neighbours' counts and shares take in part of that weight.", "The d shell of Y is wide enough to take in part of the neighbours' states, so its weight in the filled states and at the Fermi level can be too high.", "These states are calculated without spin–orbit coupling, which would split In 5p.", "The remaining notes are on the crystal's structure and ground state.", "r²SCAN can give a metal moments that are too large, or that the real one lacks, and can choose the wrong order."], "values": {"filled_shells": {"Y 4d": {"electrons_per_atom": 2.0, "centre_eV": -1.36, "lower_mark_eV": -4.4, "upper_mark_eV": -0.3}, "In 5s": {"electrons_per_atom": 1.2, "centre_eV": -5.57, "lower_mark_eV": -6.2, "upper_mark_eV": -3.8}, "In 5p": {"electrons_per_atom": 2.6, "centre_eV": -1.51, "lower_mark_eV": -2.9, "upper_mark_eV": -0.5}, "Ga 4s": {"electrons_per_atom": 1.2, "centre_eV": -6.17, "lower_mark_eV": -6.9, "upper_mark_eV": -4.3}, "Ga 4p": {"electrons_per_atom": 2.6, "centre_eV": -1.54, "lower_mark_eV": -3.0, "upper_mark_eV": -0.5}}, "states_at_the_fermi_level_per_eV_per_atom": 0.4, "mean_states_per_eV_per_atom_in_ranges_from_the_fermi_level": {"−1.5 to 0 eV": 0.94, "−0.3 to 0 eV": 0.57, "0 to 0.3 eV": 0.59, "0 to 1.5 eV": 0.94}, "shares_at_the_fermi_level_percent": {"Y 4d": 79, "In 5p": 7, "Ga 4p": 6, "Ga 4s": 1, "the rest": 8}, "states_at_the_fermi_level_per_eV_per_atom_of_its_element": {"Y 4d": 0.48, "In 5s": 0.006, "In 5p": 0.16, "Ga 4s": 0.012, "Ga 4p": 0.16}}, "structure": {"cell": {"a": 5.731, "b": 6.874, "c": 8.65, "beta": 99.13}, "sites": [["Y", "2e", 0.1455, 0.25, 0.0547], ["Y", "2e", 0.8044, 0.25, 0.6316], ["Y", "4f", 0.335, 0.5102, 0.7411], ["In", "2e", 0.2386, 0.25, 0.4206], ["Ga", "2e", 0.6412, 0.25, 0.9591]], "relaxed_in": "r²SCAN", "starting_structure": "a calculated one from the Alexandria database"}, "ground_state": {"method": "r²SCAN", "program": "our DFT code", "energy_above_hull_meV_per_atom": 45, "magnetic_order": "ferromagnetic"}, "notes_on_the_results": {"notes": ["Within 1.5 eV of the Fermi level the density of states, per eV and atom and averaged over about 0.1 eV, is highest (1.37) at −0.65 eV. It stays above half of that from −1.63 to −0.43 eV, which reaches beyond those 1.5 eV. Within 1.5 eV of the Fermi level it is lowest (0.40) at the Fermi level."]}, "run_times": {"this_property": ["Our DFT code, r²SCAN single point with density of states, 2 runs (12 atoms, 140 k-points, 960-point k-mesh for the density of states, spin-polarised): 2.9 to 6.2 min each on 16 vCPUs (AMD EPYC)."]}}